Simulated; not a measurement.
{"material": "amorphous Hf₀.₅Ti₀.₅O₁.₂₂N₀.₅₂ on Si", "family": "amorphous insulators on silicon, germanium and other cubic channels", "design": {"channel": "Si", "host": "Hf", "guest": "Ti", "share": 0.5, "nitrogen": 0.3}, "what": "one periodic stack of amorphous Hf₀.₅Ti₀.₅O₁.₂₂N₀.₅₂ and Si(001), with two interfaces", "formula": "Hf21Ti21N26O61Si88", "method": "A stack is periodic, with two abrupt interfaces on Si(001), and has no native oxide, interlayer, hydrogen or fixed charge. The insulator has just enough extra anions to take the electrons of the faces' cut bonds. The insulator was melted and quenched between the faces by the learned potential PET-MAD, with every mass set to 25 u, under restraints that keep the channel whole, its back bonds free of anions, the anions apart and the film unpolarised. Then r²SCAN relaxed it for up to about eight steps at one k-point, with the channel's inner planes held, and lined up the two sides by the potentials at their atoms. The insulator's edges are medians over 6 cells of the glass alone, which PET-MAD quenched and r²SCAN relaxed. They are from PBE0 with 1/ε∞ of exact exchange, in one snapshot of PET-MAD's zero-point and 300 K vibrations. The channel's edges are HSE06's at r²SCAN's lattice, with the valence edge raised as spin–orbit coupling raises r²SCAN's. The code is our DFT code, but for the channel's lattice and spin–orbit shift and the glass's ε∞, which are VASP's.", "check_against_measurements": {"summary": "This method failed its check, against internal photoemission from one group on 12 channels and photoemission from seven groups on silicon. Between channels, a change in the insulator's conduction edge over the channel's valence edge was 0.68 eV off (root mean square), where 0.5 was allowed and predicting no change gives 0.70. A change of insulator was 0.69 eV off for electrons, against 0.64, and 0.87 for holes, against 0.92. Without silica, both were about twice as far off as predicting no change. Against internal photoemission, the conduction edges of insulators other than silica lay 0.5 eV too low on silicon, on average, and 0.5 eV too high on germanium. Barriers for holes were 0.7 eV too high on average, and Al₂O₃'s and HfO₂'s on silicon 0.9 to 2.3 eV too high. Nine of the alloy channels weren't compared, SiGe among them. The channel's gap, which the barrier for electrons subtracts, is unchecked, as are the density, the permittivity and the bonds.", "properties": {}}, "caveats": ["The potential feels no long-range field, and it sets where the ions near the interface end up, and so the interface's dipole. Melting eight pairs again in r²SCAN moved their mean barriers by up to 0.7 eV, and the standard errors leave that out.", "A stack has a gap if r²SCAN gives it over 0.3 eV at its one k-point. The others are averaged in, and the mean is unsound if they are the majority.", "By our own rule, a cell is partly crystallised if its cations' strongest Bragg peak is over half a perfect crystal's. Glassy ones have 0.15 to 0.4 of it, and some lie between.", "The hybrid's gaps of these glasses can miss those of real films by about 2 eV either way. Silica's is 9.9 eV against a measured 8.9 (Afanas'ev and Stesmans, 2000)."], "against_photoemission": "This very pair wasn't compared. In the check's Al₂Hf₂O₇ on Si, the insulator's conduction edge over the channel's valence edge is 0.76 eV below one group's measured value, and the barrier for holes is 1.77 eV above one group's measured value. In the check's HfO₂ on Si, the insulator's conduction edge over the channel's valence edge is 0.65 eV below the median of 3 series of measurements (whose values span 0.1 eV), and the barrier for holes is 1.12 eV above the median of 6 series of measurements (whose values span 0.6 eV). In the check's Hf₀.₇Si₀.₃O₂ on Si, the insulator's conduction edge over the channel's valence edge is 0.37 eV below the median of 2 series of measurements (whose values span 0.5 eV), and the barrier for holes is 1.20 eV above the median of 2 series of measurements (whose values span 0.6 eV). In the check's Hf₀.₉Si₀.₁O₂ on Si, the insulator's conduction edge over the channel's valence edge is 0.25 eV below one group's measured value, and the barrier for holes is 0.63 eV above one group's measured value. In the check's TiO₂ on Si, the barrier for holes is 1.13 eV above one group's measured value. Nitrogen moves the valence edge, and this design may miss by another amount.", "this_stack": {"electron_barrier_ev": null, "hole_barrier_ev": null, "r2scan_gap_at_one_k_point_ev": 0.082}, "mean_of_all_stacks": {"electron_barrier_ev": null, "hole_barrier_ev": null, "percent_with_a_gap": 40.0}, "partly_crystallised": false, "strongest_bragg_peak_of_the_cations": 0.249, "mean_atom_of_the_channel_faces": {"bonds_to_insulator_anions": 2.0, "bonds_to_insulator_cations": 0.188, "bonds_along_the_face": 0.0, "share_with_under_four_bonds": 0.0}, "largest_force_left_ev_angstrom": 0.112, "quench_ps": 13.8, "structure_from_learned_potential": {"lattice_angstrom": [[10.88, 0.0, 0.0], [0.0, 10.88, 0.0], [0.0, 0.0, 29.717]], "sites_fractional": [["Si", 0.0243, 0.0419, 0.4699], ["Si", 0.2291, 0.2412, 0.4615], ["Si", 0.9706, 0.4686, 0.4607], ["Si", 0.2661, 0.7847, 0.4551], ["Si", 0.4813, 0.9789, 0.4569], ["Si", 0.7645, 0.2736, 0.4578], ["Si", 0.5268, 0.5329, 0.464], ["Si", 0.7405, 0.7399, 0.4555], ["Si", 0.1179, 0.3715, 0.4126], ["Si", 0.3706, 0.1285, 0.4148], ["Si", 0.1181, 0.8924, 0.4151], ["Si", 0.3738, 0.6268, 0.4157], ["Si", 0.6215, 0.3834, 0.4142], ["Si", 0.8779, 0.1277, 0.4161], ["Si", 0.6251, 0.8752, 0.4106], ["Si", 0.8762, 0.6206, 0.4128], ["Si", 0.998, 0.2471, 0.3663], ["Si", 0.2495, 0.0038, 0.3669], ["Si", 0.001, 0.7532, 0.3688], ["Si", 0.2487, 0.4998, 0.3688], ["Si", 0.4986, 0.2524, 0.3686], ["Si", 0.7533, 0.003, 0.3678], ["Si", 0.498, 0.7481, 0.3666], ["Si", 0.7496, 0.5003, 0.3663], ["Si", 0.125, 0.125, 0.3203], ["Si", 0.375, 0.375, 0.3203], ["Si", 0.125, 0.625, 0.3203], ["Si", 0.375, 0.875, 0.3203], ["Si", 0.625, 0.125, 0.3203], ["Si", 0.875, 0.375, 0.3203], ["Si", 0.625, 0.625, 0.3203], ["Si", 0.875, 0.875, 0.3203], ["Si", 0.0, 0.0, 0.2746], ["Si", 0.25, 0.25, 0.2746], ["Si", 0.0, 0.5, 0.2746], ["Si", 0.25, 0.75, 0.2746], ["Si", 0.5, 0.0, 0.2746], ["Si", 0.75, 0.25, 0.2746], ["Si", 0.5, 0.5, 0.2746], ["Si", 0.75, 0.75, 0.2746], ["Si", 0.125, 0.375, 0.2288], ["Si", 0.375, 0.125, 0.2288], ["Si", 0.125, 0.875, 0.2288], ["Si", 0.375, 0.625, 0.2288], ["Si", 0.625, 0.375, 0.2288], ["Si", 0.875, 0.125, 0.2288], ["Si", 0.625, 0.875, 0.2288], ["Si", 0.875, 0.625, 0.2288], ["Si", 0.0, 0.25, 0.1831], ["Si", 0.25, 0.0, 0.1831], ["Si", 0.0, 0.75, 0.1831], ["Si", 0.25, 0.5, 0.1831], ["Si", 0.5, 0.25, 0.1831], ["Si", 0.75, 0.0, 0.1831], ["Si", 0.5, 0.75, 0.1831], ["Si", 0.75, 0.5, 0.1831], ["Si", 0.125, 0.125, 0.1373], ["Si", 0.375, 0.375, 0.1373], ["Si", 0.125, 0.625, 0.1373], ["Si", 0.375, 0.875, 0.1373], ["Si", 0.625, 0.125, 0.1373], ["Si", 0.875, 0.375, 0.1373], ["Si", 0.625, 0.625, 0.1373], ["Si", 0.875, 0.875, 0.1373], ["Si", 0.9976, 0.994, 0.088], ["Si", 0.2407, 0.2598, 0.0915], ["Si", 0.0003, 0.497, 0.0904], ["Si", 0.2461, 0.755, 0.0879], ["Si", 0.4929, 0.0013, 0.0927], ["Si", 0.7522, 0.2469, 0.09], ["Si", 0.4953, 0.4994, 0.0907], ["Si", 0.7469, 0.7546, 0.0924], ["Si", 0.1149, 0.3709, 0.0394], ["Si", 0.3605, 0.1272, 0.0503], ["Si", 0.1163, 0.8715, 0.0363], ["Si", 0.3678, 0.6217, 0.0435], ["Si", 0.6193, 0.3693, 0.0462], ["Si", 0.8631, 0.1093, 0.0414], ["Si", 0.6087, 0.8678, 0.048], ["Si", 0.8732, 0.6285, 0.0489], ["Si", 0.0064, 0.2122, 0.9954], ["Si", 0.2313, 0.0288, 0.9974], ["Si", 0.9957, 0.7186, 0.991], ["Si", 0.2219, 0.5247, 0.9961], ["Si", 0.5073, 0.2193, 0.0044], ["Si", 0.701, 0.0036, 0.9972], ["Si", 0.5171, 0.7189, 0.9976], ["Si", 0.7293, 0.5219, 0.007], ["Hf", 0.2996, 0.5006, 0.884], ["Hf", 0.5109, 0.5104, 0.7357], ["N", 0.3798, 0.6321, 0.7002], ["O", 0.3261, 0.7911, 0.768], ["O", 0.3854, 0.332, 0.8739], ["N", 0.9075, 0.216, 0.5795], ["O", 0.1666, 0.3241, 0.5796], ["O", 0.7296, 0.4935, 0.5779], ["O", 0.5679, 0.9244, 0.7949], ["O", 0.2386, 0.8455, 0.5997], ["Ti", 0.436, 0.795, 0.7204], ["Ti", 0.3401, 0.3282, 0.7927], ["N", 0.0697, 0.2132, 0.86], ["Ti", 0.4509, 0.0179, 0.8246], ["O", 0.5768, 0.3268, 0.7247], ["O", 0.18, 0.3729, 0.6642], ["Ti", 0.9359, 0.5972, 0.8921], ["N", 0.9134, 0.7256, 0.9392], ["N", 0.3449, 0.4056, 0.738], ["O", 0.9377, 0.5198, 0.6503], ["O", 0.5031, 0.6827, 0.6022], ["Hf", 0.62, 0.0126, 0.7285], ["O", 0.6493, 0.3452, 0.8968], ["O", 0.4061, 0.3474, 0.6164], ["N", 0.7596, 0.3321, 0.6471], ["O", 0.01, 0.637, 0.5825], ["N", 0.6006, 0.6355, 0.7814], ["Ti", 0.2553, 0.2357, 0.6265], ["O", 0.6958, 0.1364, 0.768], ["O", 0.534, 0.0202, 0.5058], ["N", 0.1471, 0.0849, 0.6108], ["Hf", 0.7901, 0.1443, 0.6314], ["N", 0.3941, 0.9026, 0.8676], ["N", 0.7171, 0.9905, 0.5934], ["O", 0.6179, 0.7958, 0.8692], ["O", 0.9798, 0.4783, 0.8073], ["N", 0.7746, 0.6239, 0.8707], ["Hf", 0.7035, 0.7852, 0.8036], ["O", 0.8673, 0.7063, 0.7726], ["N", 0.106, 0.9625, 0.8641], ["O", 0.6982, 0.2162, 0.5036], ["O", 0.9906, 0.0649, 0.7808], ["Ti", 0.615, 0.2732, 0.7821], ["O", 0.2784, 0.0083, 0.801], ["O", 0.8242, 0.8198, 0.4905], ["N", 0.1246, 0.1544, 0.4903], ["O", 0.6272, 0.2329, 0.5881], ["Ti", 0.1168, 0.0998, 0.8165], ["N", 0.9712, 0.0107, 0.5239], ["O", 0.9015, 0.0584, 0.6744], ["Hf", 0.0989, 0.4787, 0.6162], ["O", 0.6254, 0.1249, 0.6718], ["O", 0.4879, 0.566, 0.8783], ["O", 0.1978, 0.7525, 0.5026], ["Ti", 0.2789, 0.0739, 0.7327], ["O", 0.4429, 0.2853, 0.9608], ["O", 0.9521, 0.8589, 0.6065], ["O", 0.7559, 0.8951, 0.7455], ["N", 0.4859, 0.4906, 0.519], ["Ti", 0.7591, 0.5007, 0.6432], ["Hf", 0.7792, 0.3225, 0.5497], ["Hf", 0.7148, 0.7359, 0.9268], ["O", 0.2232, 0.4201, 0.825], ["O", 0.2194, 0.2027, 0.7696], ["Hf", 0.9372, 0.9013, 0.7592], ["O", 0.0593, 0.5271, 0.5005], ["O", 0.7025, 0.7659, 0.5627], ["O", 0.859, 0.8904, 0.8273], ["Hf", 0.0413, 0.9698, 0.6516], ["O", 0.1101, 0.6212, 0.9831], ["N", 0.0906, 0.8065, 0.7808], ["Ti", 0.0321, 0.11, 0.9135], ["Ti", 0.4542, 0.7414, 0.884], ["N", 0.1295, 0.5862, 0.7434], ["N", 0.9238, 0.2274, 0.9455], ["O", 0.002, 0.8059, 0.6912], ["O", 0.3736, 0.127, 0.5874], ["O", 0.7227, 0.3753, 0.8079], ["N", 0.248, 0.5639, 0.5747], ["Ti", 0.8108, 0.3424, 0.924], ["Hf", 0.2286, 0.8377, 0.8306], ["O", 0.3219, 0.8451, 0.6749], ["O", 0.3773, 0.8763, 0.4702], ["Ti", 0.0539, 0.1435, 0.554], ["Hf", 0.1771, 0.7592, 0.7222], ["Hf", 0.6096, 0.6105, 0.5491], ["O", 0.5785, 0.8461, 0.6897], ["N", 0.6373, 0.6414, 0.481], ["Hf", 0.4952, 0.9721, 0.9317], ["O", 0.2878, 0.6833, 0.8643], ["N", 0.5886, 0.1032, 0.9785], ["Hf", 0.6344, 0.8219, 0.6235], ["O", 0.696, 0.916, 0.9501], ["O", 0.4592, 0.1875, 0.7995], ["Ti", 0.9338, 0.7018, 0.6415], ["N", 0.1201, 0.1168, 0.9717], ["O", 0.169, 0.6245, 0.656], ["N", 0.4812, 0.7774, 0.9444], ["N", 0.6437, 0.6328, 0.9804], ["Ti", 0.0098, 0.6376, 0.7894], ["O", 0.518, 0.1007, 0.8806], ["O", 0.1076, 0.4986, 0.8927], ["O", 0.1495, 0.9773, 0.7113], ["Ti", 0.0589, 0.3881, 0.8489], ["Hf", 0.6352, 0.5159, 0.8373], ["Ti", 0.1254, 0.6391, 0.5371], ["Hf", 0.3253, 0.6975, 0.6257], ["Ti", 0.9632, 0.8717, 0.8755], ["O", 0.4315, 0.9989, 0.7321], ["Hf", 0.5726, 0.3083, 0.6556], ["O", 0.3131, 0.1323, 0.6736], ["O", 0.5983, 0.4984, 0.6708], ["O", 0.8118, 0.4575, 0.9671], ["Ti", 0.5044, 0.2624, 0.9046], ["Ti", 0.3156, 0.9865, 0.6217], ["O", 0.2962, 0.4953, 0.9504], ["Hf", 0.5502, 0.0714, 0.5677], ["O", 0.9022, 0.4154, 0.8833], ["O", 0.478, 0.9304, 0.6066], ["N", 0.8614, 0.3776, 0.4868], ["O", 0.9166, 0.9869, 0.9163], ["Hf", 0.3475, 0.4097, 0.5532], ["O", 0.3363, 0.9955, 0.9601], ["O", 0.3058, 0.3179, 0.499], ["N", 0.7725, 0.6958, 0.6462], ["Hf", 0.8425, 0.8957, 0.5516], ["O", 0.0225, 0.7036, 0.8543], ["O", 0.496, 0.4189, 0.8005], ["Ti", 0.2365, 0.5031, 0.707]]}, "structure_after_r2scan": {"lattice_angstrom": [[10.88, 0.0, 0.0], [0.0, 10.88, 0.0], [0.0, 0.0, 29.717]], "sites_fractional": [["Si", 0.0312, 0.0428, 0.4684], ["Si", 0.2358, 0.2426, 0.459], ["Si", 0.9749, 0.4659, 0.4592], ["Si", 0.2702, 0.7844, 0.4521], ["Si", 0.4836, 0.9764, 0.4554], ["Si", 0.7654, 0.2707, 0.4579], ["Si", 0.5361, 0.5361, 0.4629], ["Si", 0.7506, 0.7427, 0.4552], ["Si", 0.1213, 0.3711, 0.4114], ["Si", 0.3749, 0.1271, 0.4139], ["Si", 0.1213, 0.8938, 0.4139], ["Si", 0.3788, 0.6259, 0.4152], ["Si", 0.6242, 0.3822, 0.4143], ["Si", 0.8795, 0.126, 0.4166], ["Si", 0.6299, 0.8748, 0.4107], ["Si", 0.8815, 0.6204, 0.4125], ["Si", 0.9982, 0.2469, 0.366], ["Si", 0.2516, 0.0053, 0.3659], ["Si", 0.003, 0.7538, 0.3681], ["Si", 0.2508, 0.5011, 0.368], ["Si", 0.5006, 0.2531, 0.3679], ["Si", 0.7543, 0.0035, 0.3673], ["Si", 0.5008, 0.7495, 0.3663], ["Si", 0.7517, 0.5008, 0.3663], ["Si", 0.125, 0.125, 0.3203], ["Si", 0.375, 0.375, 0.3203], ["Si", 0.125, 0.625, 0.3203], ["Si", 0.375, 0.875, 0.3203], ["Si", 0.625, 0.125, 0.3203], ["Si", 0.875, 0.375, 0.3203], ["Si", 0.625, 0.625, 0.3203], ["Si", 0.875, 0.875, 0.3203], ["Si", 0.0, 0.0, 0.2746], ["Si", 0.25, 0.25, 0.2746], ["Si", 0.0, 0.5, 0.2746], ["Si", 0.25, 0.75, 0.2746], ["Si", 0.5, 0.0, 0.2746], ["Si", 0.75, 0.25, 0.2746], ["Si", 0.5, 0.5, 0.2746], ["Si", 0.75, 0.75, 0.2746], ["Si", 0.125, 0.375, 0.2288], ["Si", 0.375, 0.125, 0.2288], ["Si", 0.125, 0.875, 0.2288], ["Si", 0.375, 0.625, 0.2288], ["Si", 0.625, 0.375, 0.2288], ["Si", 0.875, 0.125, 0.2288], ["Si", 0.625, 0.875, 0.2288], ["Si", 0.875, 0.625, 0.2288], ["Si", 0.0, 0.25, 0.1831], ["Si", 0.25, 0.0, 0.1831], ["Si", 0.0, 0.75, 0.1831], ["Si", 0.25, 0.5, 0.1831], ["Si", 0.5, 0.25, 0.1831], ["Si", 0.75, 0.0, 0.1831], ["Si", 0.5, 0.75, 0.1831], ["Si", 0.75, 0.5, 0.1831], ["Si", 0.125, 0.125, 0.1373], ["Si", 0.375, 0.375, 0.1373], ["Si", 0.125, 0.625, 0.1373], ["Si", 0.375, 0.875, 0.1373], ["Si", 0.625, 0.125, 0.1373], ["Si", 0.875, 0.375, 0.1373], ["Si", 0.625, 0.625, 0.1373], ["Si", 0.875, 0.875, 0.1373], ["Si", 0.0008, 0.9927, 0.0886], ["Si", 0.244, 0.2573, 0.0915], ["Si", 0.0047, 0.4949, 0.0907], ["Si", 0.25, 0.7525, 0.0884], ["Si", 0.4966, 0.9989, 0.0926], ["Si", 0.7545, 0.2458, 0.0902], ["Si", 0.4995, 0.4973, 0.0906], ["Si", 0.7498, 0.7523, 0.0925], ["Si", 0.1224, 0.3714, 0.0388], ["Si", 0.3677, 0.1275, 0.0503], ["Si", 0.1238, 0.872, 0.0372], ["Si", 0.3764, 0.6229, 0.0432], ["Si", 0.6269, 0.3707, 0.0454], ["Si", 0.8698, 0.1107, 0.0418], ["Si", 0.6162, 0.8691, 0.0469], ["Si", 0.881, 0.6286, 0.0497], ["Si", 0.0166, 0.2107, 0.9967], ["Si", 0.2412, 0.0265, 0.9981], ["Si", 0.0071, 0.7183, 0.9929], ["Si", 0.2318, 0.5248, 0.9964], ["Si", 0.5138, 0.2212, 0.0047], ["Si", 0.71, 0.0062, 0.9973], ["Si", 0.5299, 0.7175, 0.997], ["Si", 0.7427, 0.521, 0.0066], ["Hf", 0.3131, 0.5037, 0.8843], ["Hf", 0.5291, 0.5173, 0.7352], ["N", 0.3917, 0.6373, 0.6951], ["O", 0.343, 0.7963, 0.7613], ["O", 0.4008, 0.3348, 0.8722], ["N", 0.9295, 0.2232, 0.5781], ["O", 0.1858, 0.3135, 0.5794], ["O", 0.7462, 0.4978, 0.5762], ["O", 0.5855, 0.9309, 0.7934], ["O", 0.2826, 0.8257, 0.5791], ["Ti", 0.4399, 0.8091, 0.7091], ["Ti", 0.3575, 0.3336, 0.794], ["N", 0.0917, 0.2111, 0.8609], ["Ti", 0.471, 0.0211, 0.8259], ["O", 0.5991, 0.3365, 0.7243], ["O", 0.2002, 0.3813, 0.6616], ["Ti", 0.952, 0.5954, 0.8956], ["N", 0.927, 0.7268, 0.9409], ["N", 0.3624, 0.4147, 0.739], ["O", 0.9533, 0.5212, 0.6478], ["O", 0.5186, 0.6854, 0.6008], ["Hf", 0.6381, 0.0126, 0.7275], ["O", 0.6621, 0.3435, 0.9], ["O", 0.4282, 0.3477, 0.6139], ["N", 0.7776, 0.338, 0.6457], ["O", 0.0213, 0.6409, 0.5797], ["N", 0.6244, 0.6313, 0.782], ["Ti", 0.2872, 0.2284, 0.6239], ["O", 0.7132, 0.1391, 0.7653], ["O", 0.5414, 0.0207, 0.5032], ["N", 0.1777, 0.0727, 0.6092], ["Hf", 0.8112, 0.149, 0.6303], ["N", 0.4151, 0.9008, 0.8661], ["N", 0.7436, 0.9928, 0.5912], ["O", 0.6378, 0.7894, 0.867], ["O", 0.9967, 0.4716, 0.8053], ["N", 0.7917, 0.6158, 0.8747], ["Hf", 0.7172, 0.7864, 0.8013], ["O", 0.8837, 0.7041, 0.7726], ["N", 0.1288, 0.9558, 0.86], ["O", 0.7046, 0.2148, 0.5058], ["O", 0.0141, 0.0656, 0.7802], ["Ti", 0.6333, 0.2751, 0.7813], ["O", 0.3061, 0.0111, 0.7998], ["O", 0.8398, 0.8184, 0.4899], ["N", 0.1315, 0.156, 0.4884], ["O", 0.6484, 0.2356, 0.5889], ["Ti", 0.1394, 0.1001, 0.8168], ["N", 0.9853, 0.0118, 0.5235], ["O", 0.9272, 0.072, 0.6729], ["Hf", 0.1113, 0.4711, 0.6144], ["O", 0.6494, 0.1283, 0.6717], ["O", 0.5037, 0.565, 0.8783], ["O", 0.1927, 0.7462, 0.4972], ["Ti", 0.3032, 0.0879, 0.7318], ["O", 0.4481, 0.2858, 0.9606], ["O", 0.9846, 0.8634, 0.6073], ["O", 0.7744, 0.8957, 0.7437], ["N", 0.4984, 0.4918, 0.518], ["Ti", 0.7763, 0.5064, 0.6417], ["Hf", 0.7945, 0.3263, 0.5492], ["Hf", 0.7304, 0.7384, 0.9273], ["O", 0.2382, 0.4249, 0.8251], ["O", 0.2376, 0.2084, 0.7728], ["Hf", 0.9541, 0.9017, 0.7624], ["O", 0.0639, 0.5172, 0.5006], ["O", 0.7177, 0.7667, 0.5609], ["O", 0.8754, 0.8879, 0.8272], ["Hf", 0.0653, 0.9766, 0.6545], ["O", 0.1197, 0.6202, 0.9824], ["N", 0.1086, 0.8017, 0.7798], ["Ti", 0.0443, 0.113, 0.9149], ["Ti", 0.4735, 0.7397, 0.883], ["N", 0.1427, 0.5838, 0.7415], ["N", 0.9349, 0.2244, 0.9459], ["O", 0.0212, 0.8155, 0.6921], ["O", 0.3964, 0.1287, 0.5842], ["O", 0.7382, 0.3683, 0.8122], ["N", 0.2581, 0.554, 0.5725], ["Ti", 0.8254, 0.3426, 0.9242], ["Hf", 0.2552, 0.8374, 0.8257], ["O", 0.3234, 0.8491, 0.6618], ["O", 0.3791, 0.8753, 0.4703], ["Ti", 0.0721, 0.1439, 0.5527], ["Hf", 0.1887, 0.7533, 0.7204], ["Hf", 0.623, 0.6125, 0.548], ["O", 0.5954, 0.8423, 0.6873], ["N", 0.6463, 0.6438, 0.4798], ["Hf", 0.5054, 0.9727, 0.9333], ["O", 0.3071, 0.6838, 0.8613], ["N", 0.5961, 0.1053, 0.9787], ["Hf", 0.6522, 0.8265, 0.6206], ["O", 0.7087, 0.9205, 0.9495], ["O", 0.4779, 0.1884, 0.7965], ["Ti", 0.9579, 0.7045, 0.6406], ["N", 0.1309, 0.1168, 0.9726], ["O", 0.177, 0.6291, 0.6529], ["N", 0.4998, 0.777, 0.9431], ["N", 0.6578, 0.633, 0.9802], ["Ti", 0.0251, 0.6327, 0.7896], ["O", 0.5271, 0.1028, 0.882], ["O", 0.1215, 0.4976, 0.8925], ["O", 0.179, 0.9927, 0.7107], ["Ti", 0.0734, 0.3859, 0.8489], ["Hf", 0.6526, 0.5146, 0.8386], ["Ti", 0.1348, 0.6326, 0.5345], ["Hf", 0.3378, 0.6849, 0.6196], ["Ti", 0.9874, 0.8693, 0.8741], ["O", 0.4485, 0.9966, 0.7243], ["Hf", 0.5915, 0.311, 0.6554], ["O", 0.3365, 0.1756, 0.6797], ["O", 0.6154, 0.5036, 0.6693], ["O", 0.8304, 0.4591, 0.9668], ["Ti", 0.515, 0.2643, 0.9057], ["Ti", 0.3293, 0.9638, 0.6057], ["O", 0.3076, 0.4989, 0.9503], ["Hf", 0.5771, 0.0773, 0.5634], ["O", 0.9188, 0.4112, 0.883], ["O", 0.5053, 0.9379, 0.6025], ["N", 0.8645, 0.3755, 0.4847], ["O", 0.939, 0.9817, 0.9153], ["Hf", 0.3633, 0.4039, 0.5503], ["O", 0.3433, 0.9896, 0.9595], ["O", 0.3148, 0.3211, 0.4954], ["N", 0.7962, 0.7028, 0.6435], ["Hf", 0.8681, 0.8875, 0.5521], ["O", 0.0315, 0.6986, 0.8543], ["O", 0.5145, 0.4209, 0.7999], ["Ti", 0.254, 0.5022, 0.7049]]}, "definitions": "The barrier for holes is the channel's valence edge less the insulator's, and that for electrons is the insulator's conduction edge less the channel's. By our own rule, the glass's valence edge passes over one filled level for every 20 anions, which in oxides usually puts it 0.2 to 0.7 eV under the highest, and with nitrogen can put it further. Its conduction edge passes over up to as many empty levels that are spread over fewer than ten atoms.", "notes_on_the_results": {"why_null": "Most of this design's stacks have no gap, so charge can cross their interfaces and pin the line-up. The mean barriers are left null, as are those of each stack with no gap."}, "run_times": ["r²SCAN and HSE06 on the channel's crystal in our DFT code (8 atoms): 26 s on 16 vCPUs (Intel Xeon).", "melt, quench and vibrations of the glass with PET-MAD, 6 runs (104 atoms): 1,940 to 2,462 s each on 4 vCPUs (AMD EPYC).", "r²SCAN relaxation of the glass in our DFT code, 6 runs (104 atoms): 212 to 543 s each on 16 vCPUs (AMD EPYC, Intel Xeon).", "levels of the glass in our DFT code, once with HSE06 and twice with dielectric-dependent PBE0, 6 runs (104 atoms): 396 to 839 s each on 16 vCPUs (AMD EPYC, Intel Xeon).", "melt and quench of the insulator on the channel with PET-MAD, 10 runs (217 atoms): 717 to 1,630 s each on 16 vCPUs (AMD EPYC, Intel Xeon).", "r²SCAN relaxation of the stack in our DFT code, 10 runs (217 atoms): 202 to 380 s each on 16 vCPUs (Intel Xeon)."]}